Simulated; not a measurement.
{"formula": "LaMg2Co9", "space_group": "R-3m", "property": "magnetic ground state among collinear orders", "method": {"name": "r²SCAN", "program": "dft", "known_error": "On metals of V to Ni other than oxides and halides in our tests, it told rightly whether a magnet has a net moment or is an antiferromagnet in 82 of 96, made strong magnets' net moments 14% too large on average, and gave moments to 13 of 22 that have no magnetic order. Its competing phases and elements may have used any of our builds. Put on one zero, their energies agreed within 0.13 meV per atom in nine of ten, but about one magnetic run in fifty ended in another state."}, "notes": ["The moments are spins alone, and a site's is that within a sphere whose radius is about 0.4 of its atom's shortest bond.", "A label such as Co1 counts that element's sites, in the structure's order.", "Moments that are too large can reverse the polarisation's sign, as they do in iron.", "r²SCAN puts the magnetic metals Cr, Fe and Co too low in energy beside many of their compounds, so one that has been made can seem unstable, most of all where that element is among its competing phases.", "In our tests r²SCAN made most magnetic metals' net moments too large, a few by over half. A weak moment can be several times too large, and even a large one may not be real."], "caution": "Some of these results are doubtful; see the notes after them.", "structure": {"cell": {"a": 4.963, "c": 23.396}, "sites": [["La", "3a", 0, 0, 0], ["Mg", "6c", 0, 0, 0.146], ["Co", "3b", 0, 0, 0.5], ["Co", "6c", 0, 0, 0.3331], ["Co", "18h", 0.165, 0.835, 0.248]], "relaxed_in": "r²SCAN", "starting_structure": "a calculated one from the Alexandria database"}, "values": {"magnetic_order": "ferromagnetic", "kind_of_order_is_decided_in_this_method": true, "net_moment_μB_per_formula_unit": 13.94, "magnetisation_T": 0.98, "site_moments_μB": {"La": -0.23, "Mg": -0.1, "Co1": 1.82, "Co2": 1.78, "Co3": 1.79}, "spin_polarisation_at_fermi_level_percent": -64, "list_of_orders": [{"order": "parallel spins", "energy_meV_per_magnetic_atom": 0}, {"order": "spins opposed in none of the Co1–Co3 pairs at 2.39 Å, none of the Co2–Co3 pairs at 2.44 Å and all at 2.47 Å", "energy_meV_per_magnetic_atom": 88}, {"order": "spins opposed in none of the Co1–Co3 pairs at 2.39 Å, all of the Co2–Co3 pairs at 2.44 Å and none at 2.47 Å", "energy_meV_per_magnetic_atom": 110}, {"order": "spins opposed in all of the Co1–Co3 pairs at 2.39 Å, all of the Co2–Co3 pairs at 2.44 Å and none at 2.47 Å", "energy_meV_per_magnetic_atom": 222}]}, "ground_state": {"method": "r²SCAN", "program": "dft", "energy_above_hull_meV_per_atom": 81}, "notes_on_the_results": {"notes": ["By their coarse meshes of k-points, the list's energies can be several meV off.", "The polarisation is averaged over about 0.1 eV, and is negative since it favours the minority spin.", "This is the lowest state found from 14 collinear starts. The list's distances and energies, per Co, are from rougher runs with fewer k-points, on the structure relaxed from parallel spins. With the two compared states relaxed and with the full k-points, the best other state lies 71 meV per Co higher. The list leaves out further states, from +143 up."]}}